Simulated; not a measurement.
{"formula": "SmPd2Ge2", "space_group": "I4/mmm", "property": "Bader charges", "method": {"name": "r²SCAN, with Bader's analysis of the density", "program": "our DFT code", "known_error": "In our tests on ten compounds of lanthanides with 4f in the core, our DFT code's charge on the lanthanide was 0.03 to 0.08 e higher than VASP's, and no other element's differed by more."}, "notes": ["A Bader charge is not an oxidation state: in a salt it's usually smaller, and in an alloy it also counts how the atoms share the space.", "Our own script averages the atoms' charges, and gives any maximum of the density on a bond between two like atoms of a non-metal or metalloid to those atoms.", "Electrons between the atoms, as in an electride, count as an atom's unless the density has a maximum there.", "The remaining notes are on the crystal's structure and ground state.", "Sm is calculated as trivalent, with its 4f electrons held in the core, so their moment and levels are left out. Its PAW file is pslibrary's, regenerated with an added f projector that was set by agreement with VASP."], "caution": "The crystal's structure or ground state is in some doubt; see the notes after the results.", "structure": {"cell": {"a": 4.276, "c": 10.142}, "sites": [["Sm", "2a", 0, 0, 0], ["Pd", "4d", 0, 0.5, 0.25], ["Ge", "4e", 0, 0, 0.3792]], "relaxed_in": "r²SCAN", "starting_structure": "a calculated one from the Materials Project"}, "values": {"mean_charges_e": {"Sm": 1.65, "Pd": -0.61, "Ge": -0.22}, "mean_basin_volumes_Å3": {"Sm": 18.9, "Pd": 19.0, "Ge": 17.9}}, "ground_state": {"method": "r²SCAN", "program": "our DFT code", "energy_above_hull_meV_per_atom": 0, "magnetic_order_without_4f_moments": "none"}, "notes_on_the_results": {"notes": ["The remaining notes are on the crystal's structure and ground state.", "Learned potentials relaxed some other structures of this formula and put them higher, and DFT didn't calculate them, so one may still be lower."]}, "run_times": {"this_property": ["Our DFT code, r²SCAN single point with Bader charges (5 atoms, 972 k-points): 15 s on 4 vCPUs (AMD EPYC)."]}}